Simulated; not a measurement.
{"formula": "Na5ReO6", "space_group": "C2/m", "property": "Seebeck coefficient against doping and temperature", "of": {"carriers": "electrons"}, "method": {"name": "Boltzmann equation at a constant relaxation time, on HSE06's bands with spin–orbit coupling, as our own script fitted them to its levels and r²SCAN's", "program": "The DFT code and BoltzTraP2 26.3.1", "known_error": "In our only tests with gaps over 1 eV in r²SCAN, on three oxides and TiCoSb, whose gaps reach 2.2 eV, it fell short of all 14 measured coefficients, typically by a third."}, "notes": ["BoltzTraP2 interpolated the bands from 144 k-points that symmetry leaves distinct, and misses further points near the edges by about 1 meV.", "Each mass is that of one parabolic band with as many electrons and the same conductivity or Seebeck coefficient.", "The values without an axis are for grains of all orientations side by side. In so low a symmetry the axes are the conductivity's principal ones, which are found anew at each doping and temperature.", "While one sign of carrier conducts, the coefficient depends on how the relaxation time changes with energy, and not on its length. The second set of values has scattering in proportion to the density of states, which in doped crystals missed measurements by more, nearly always falling short, and sometimes had the wrong sign.", "The highest power factor is sought among the dopings of 10¹⁷ to 10²¹ per cm³ that give the coefficient the carriers' own sign, and leave the Fermi level within 0.5 eV of the gap.", "Doping only moves the Fermi level in the static crystal's bands, which is crude at 10²¹ per cm³. Phonon drag and polarons are left out, and whether the crystal can be so doped or so heated isn't calculated.", "The remaining notes are on the crystal's structure and ground state.", "The gap in r²SCAN is typically 20 to 30% too narrow, by our tests."], "values": {"net_doping_per_cm3": [1e+18, 1e+19, 1e+20, 1e+21], "seebeck_coefficient_microvolt_per_K": {"300 K": [-661, -463, -270, -107], "600 K": [-750, -552, -355, -164], "900 K": [-788, -589, -391, -194]}, "seebeck_coefficient_with_scattering_by_density_of_states_microvolt_per_K": {"300 K": [-581, -383, -194, -40], "600 K": [-682, -484, -287, -102], "900 K": [-735, -537, -339, -144]}, "seebeck_coefficient_by_axis_microvolt_per_K": {"best conducting": {"300 K": [-671, -473, -281, -120], "600 K": [-762, -564, -367, -176], "900 K": [-796, -597, -399, -201]}, "second": {"300 K": [-662, -464, -271, -103], "600 K": [-740, -542, -344, -150], "900 K": [-774, -576, -377, -178]}, "third": {"300 K": [-645, -447, -253, -86], "600 K": [-739, -540, -343, -157], "900 K": [-786, -588, -390, -196]}}, "conductivity_over_relaxation_time_1e18_per_ohm_m_s": {"300 K": [0.013, 0.12, 1.2, 9.7], "600 K": [0.008, 0.079, 0.78, 6.6], "900 K": [0.0053, 0.053, 0.52, 4.6]}, "conductivity_over_relaxation_time_by_axis_1e18_per_ohm_m_s": {"best conducting": {"300 K": [0.016, 0.16, 1.6, 14], "600 K": [0.011, 0.11, 1.1, 9.8], "900 K": [0.0079, 0.079, 0.78, 7.1]}, "second": {"300 K": [0.011, 0.11, 1.1, 8.7], "600 K": [0.0069, 0.069, 0.67, 5.6], "900 K": [0.0043, 0.043, 0.43, 3.7]}, "third": {"300 K": [0.01, 0.1, 0.98, 6.7], "600 K": [0.0057, 0.057, 0.55, 4.4], "900 K": [0.0037, 0.037, 0.36, 3.2]}}, "fermi_level_above_the_conduction_band_bottom_eV": {"300 K": [-0.13, -0.07, -0.01, 0.08], "600 K": [-0.34, -0.22, -0.1, 0.04], "900 K": [-0.57, -0.39, -0.21, -0.02]}, "conductivity_mass_in_electron_masses": {"300 K": [2.2, 2.3, 2.3, 2.9], "600 K": [3.5, 3.6, 3.6, 4.3], "900 K": [5.3, 5.3, 5.4, 6.1]}, "seebeck_mass_in_electron_masses": {"300 K": [3.7, 3.7, 3.7, 3.9], "600 K": [3.7, 3.7, 3.6, 3.5], "900 K": [3.3, 3.2, 3.2, 3.0]}, "highest_power_factor_over_relaxation_time_1e10_W_per_m_K2_s": {"300 K": 12, "600 K": 18, "900 K": 17}, "doping_at_that_power_factor_per_cm3": {"300 K": 5e+20, "600 K": 8e+20, "900 K": 1e+21}, "seebeck_coefficient_at_that_power_factor_microvolt_per_K": {"300 K": -153, "600 K": -186, "900 K": -197}, "gap_of_these_bands_eV": 3.65}, "structure": {"cell": {"a": 5.639, "b": 9.668, "c": 5.564, "beta": 110.62}, "sites": [["Na", "2a", 0, 0, 0], ["Na", "4g", 0, 0.3271, 0], ["Na", "4h", 0, 0.1662, 0.5], ["Re", "2d", 0, 0.5, 0.5], ["O", "4i", 0.2968, 0, 0.7045], ["O", "8j", 0.2088, 0.3613, 0.7136]], "relaxed_in": "r²SCAN", "starting_structure": "a calculated one from the Materials Project"}, "ground_state": {"method": "r²SCAN", "program": "dft", "energy_above_hull_meV_per_atom": 0, "magnetic_order": "none"}, "notes_on_the_results": {"notes": ["The bands are r²SCAN's, corrected by a fit to HSE06's own levels at 50 k-points. Near the edges the fit misses a point that is left out of it by about 2 meV, on average.", "The bands have a gap of 3.65 eV, against a gap of 2.64 eV in r²SCAN with spin–orbit coupling.", "Within 0.3 eV of their bottom, the conduction bands have minima at the zone-boundary point k = (0.5, 0.5, −0.5) (2 valleys), at the zone-boundary point k = (0, 1, 0) (one valley, 0.02 eV higher) and at Γ (one valley, 0.11 eV higher). Here k is in the reciprocal axes of the conventional cell. Valleys with a barrier of under 15 meV between them count as one."]}, "run_times": {"this_property": ["r²SCAN+SOC single point with band energies, 4 runs (12 atoms, 4×4×4 k-mesh): from 5 s (bands at 10 k-points) to 18 s (bands at 78 k-points) on 16 vCPUs, summing to 45 s.", "Gaussian-process model of a hybrid's correction to the bands, 3 runs: 1 to 2 s each on 4 vCPUs (AMD EPYC), summing to 4 s.", "HSE06+SOC single point with band energies, 2 runs (12 atoms, 3×3×3 k-mesh, light settings): 44 s (bands at 18 k-points) and 49 s (bands at 22 k-points) on 16 vCPUs (AMD EPYC).", "BoltzTraP2, band interpolation and Boltzmann transport (12 atoms, 12 bands, 144 irreducible k-points): 6 s on 4 vCPUs (AMD EPYC).", "BoltzTraP2, band interpolation and search for valleys (12 atoms, 12 bands, 144 irreducible k-points): 3 s on 4 vCPUs (AMD EPYC).", "Together these used 38 vCPU-minutes."]}}